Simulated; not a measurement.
{"formula": "Sr4GdBiO8", "space_group": "P2/m", "property": "Mössbauer parameters", "of": {"nucleus": "155Gd"}, "method": {"name": "r²SCAN", "program": "dft", "known_error": "In our tests its isomer shifts missed 17 measured ones by 0.02 mm/s on average, of a range of 0.7."}, "notes": ["The parameters are for atoms at rest. Velocities are for the γ ray of 86.5 keV. The coupling is eQVzz, for the ground level's tabulated quadrupole moment Q of +1270 mb (Stone, IAEA, INDC(NDS)-0833, 2021).", "The isomer shift is against a source in SmPd₃, from the density at the nucleus by a straight line that is fitted to the measured shifts of 17 sites. Thirteen of those sites are in closely related silicides, and none is in an oxide. In our tests on three metals, Vzz was 0.4 to 1.6 times the measured one.", "Spin–orbit coupling is left out, which can move the gradients at and beside Gd and Bi. In our tests it moved some heavy elements' by next to nothing, and Bi's in Bi₂Se₃ by over half.", "The gradients are those of the magnetic state, whose order, uneven filling of the orbitals or slight distortion can give a site a gradient or an asymmetry that the structure's symmetry forbids.", "The remaining notes are on the crystal's structure and ground state.", "r²SCAN can choose the wrong magnetic order, or give one to a crystal that really has none."], "caution": "The crystal's structure or ground state is in some doubt; see the notes after the results.", "structure": {"cell": {"a": 6.194, "b": 3.524, "c": 10.252, "beta": 90.36}, "sites": [["Sr", "2m", 0.0643, 0, 0.311], ["Sr", "2m", 0.4242, 0, 0.8271], ["Gd", "1b", 0, 0.5, 0], ["Bi", "1h", 0.5, 0.5, 0.5], ["O", "2m", 0.2322, 0, 0.055], ["O", "2m", 0.2868, 0, 0.5443], ["O", "2n", 0.1437, 0.5, 0.795], ["O", "2n", 0.3696, 0.5, 0.3167]], "relaxed_in": "r²SCAN", "starting_structure": "a calculated one, made by putting other elements into a structure from the Materials Project or the Crystallography Open Database and relaxing it with the learned potential PET-OMat"}, "values": {"sites": {"Gd": {"isomer_shift_mm_per_s": 0.46, "quadrupole_coupling_mm_per_s": 5.11, "Vzz_1e21_V_per_m2": 11.6, "asymmetry": 0.16, "Vzz_axis": "at 85° to its shortest bond (to O)"}}}, "ground_state": {"method": "r²SCAN", "program": "dft", "energy_above_hull_meV_per_atom": 47, "magnetic_order": "antiferromagnetic"}, "notes_on_the_results": {"notes": ["No hyperfine field is given, since in our tests at Eu and Gd its contact part was 3 to 8 times the whole measured field.", "The remaining notes are on the crystal's structure and ground state.", "In r²SCAN, a gap as narrow as this crystal's is often half the real one, or less."]}, "run_times": {"this_property": ["r²SCAN single point with electric field gradients (28 atoms, 96 k-points, spin-polarised): 58 s on 16 vCPUs (Intel Xeon)."]}}